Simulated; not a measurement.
{"formula": "Co2NiIr", "space_group": "I-4m2", "property": "Bader charges", "method": {"name": "r²SCAN, with Bader's analysis of the density", "program": "our DFT code", "known_error": "In our tests on over 100 crystals, our DFT code's and VASP's mean charges of an element differed by 0.01 e in the median, and by about 0.3 e at most, in perchlorates, where our DFT code's match a calculation with all the electrons."}, "notes": ["A Bader charge is not an oxidation state: in a salt it's usually smaller, and in an alloy it also counts how the atoms share the space.", "Our own script averages the atoms' charges, and gives any maximum of the density on a bond between two like atoms of a non-metal or metalloid to those atoms.", "Electrons between the atoms, as in an electride, count as an atom's unless the density has a maximum there.", "The values leave out spin–orbit coupling.", "The remaining notes are on the crystal's structure and ground state.", "r²SCAN puts the magnetic metals Cr, Fe and Co too low in energy beside many of their compounds, so one that has been made can seem unstable, most of all where that element is among its competing phases.", "The magnetic orders were compared without spin–orbit coupling, which is strong on Ir, and can change which is lowest.", "r²SCAN can give a metal moments that are too large, or that the real one lacks, and can choose the wrong order."], "structure": {"cell": {"a": 3.642, "c": 7.14}, "sites": [["Co", "2a", 0, 0, 0], ["Co", "2c", 0, 0.5, 0.25], ["Ni", "2b", 0, 0, 0.5], ["Ir", "2d", 0, 0.5, 0.75]], "relaxed_in": "r²SCAN", "starting_structure": "a calculated one from the Alexandria database"}, "values": {"mean_charges_e": {"Co": 0.34, "Ni": 0.05, "Ir": -0.73}, "mean_basin_volumes_Å3": {"Co": 10.1, "Ni": 10.4, "Ir": 16.7}}, "ground_state": {"method": "r²SCAN", "program": "our DFT code", "energy_above_hull_meV_per_atom": 13, "magnetic_order": "ferromagnetic"}, "run_times": {"this_property": ["Our DFT code, r²SCAN single point with Bader charges (4 atoms, 4,500 k-points, spin-polarised): 4.1 min on 4 vCPUs (Intel Xeon)."]}}